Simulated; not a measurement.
{"material": "amorphous Si₂₃Te₅₁Se₂₆", "nominal_atomic_percent": {"Se": 26.0, "Si": 23.0, "Te": 51.0}, "how_its_cells_were_made": "A learned potential (a NEP) cooled 6 melts of about 100 atoms (starting temperature 1200 K) at 0.7 K/ps, under 0.3 GPa, and another, PET-MAD, annealed them. VASP, in r²SCAN+rVV10 without spin, then relaxed each glass's atoms and volume at 0 K. The melts were cooled under a load, which was chosen to bring six trial glasses near their measured densities. So fast a quench leaves more disorder than a real glass has, and the composition may really crystallise or unmix.", "cell": "Number 1 of 6. One cell's values scatter about the glass's.", "atoms_in_the_cell": {"Se": 26, "Si": 23, "Te": 51}, "structure": {"method": "A learned potential's quench, last relaxed in r²SCAN+rVV10 by our DFT code.", "cubic_cell_side_angstrom": 15.034, "positions_angstrom": {"Se": [[3.37, 14.55, 5.77], [5.56, 8.27, 4.02], [5.43, 13.09, 14.62], [3.73, 10.9, 2.03], [2.28, 10.22, 5.09], [5.97, 1.55, 7.38], [2.34, 10.06, 13.92], [12.46, 3.85, 4.48], [7.48, 11.18, 2.39], [9.17, 2.82, 2.93], [0.87, 0.72, 0.33], [14.38, 11.32, 12.85], [6.13, 1.72, 0.1], [14.27, 8.15, 0.18], [4.4, 9.07, 7.64], [3.0, 7.34, 0.99], [14.17, 14.37, 10.86], [2.86, 6.46, 5.27], [3.09, 2.58, 12.98], [5.56, 0.14, 11.51], [3.82, 14.86, 2.45], [2.34, 13.86, 12.57], [3.23, 3.29, 6.15], [13.16, 8.38, 11.32], [6.29, 4.2, 4.45], [5.42, 11.85, 5.15]], "Si": [[11.35, 7.59, 10.17], [6.97, 11.3, 10.37], [7.59, 12.21, 4.47], [5.47, 3.63, 6.54], [3.95, 9.34, 0.37], [7.47, 14.27, 10.65], [2.18, 1.4, 2.1], [2.68, 0.57, 13.99], [8.59, 4.28, 4.63], [4.57, 0.05, 0.29], [3.68, 1.3, 7.16], [0.55, 2.27, 9.39], [5.52, 10.46, 3.36], [12.4, 10.43, 12.02], [1.41, 8.04, 14.48], [4.59, 13.35, 12.5], [4.48, 3.24, 14.69], [14.16, 3.33, 3.02], [3.81, 8.53, 5.47], [11.21, 3.75, 2.55], [13.62, 10.34, 14.79], [2.35, 10.08, 7.38], [0.75, 6.93, 6.02]], "Te": [[12.67, 14.59, 8.79], [5.55, 5.37, 13.78], [9.37, 3.61, 6.93], [11.27, 11.73, 10.14], [13.87, 1.82, 7.6], [11.48, 8.39, 7.77], [8.41, 12.41, 12.13], [7.68, 14.71, 4.17], [9.09, 10.91, 6.04], [12.6, 12.69, 6.12], [14.33, 11.3, 1.95], [3.16, 3.72, 1.77], [14.18, 7.46, 4.13], [0.58, 8.4, 8.04], [12.04, 5.21, 13.0], [4.63, 11.08, 11.36], [4.54, 4.17, 10.12], [9.61, 14.89, 0.2], [11.35, 10.72, 4.47], [12.75, 2.4, 1.09], [9.23, 8.14, 11.55], [11.16, 10.28, 14.22], [10.56, 12.98, 1.97], [6.93, 13.02, 8.53], [0.63, 1.57, 4.08], [5.75, 5.57, 8.12], [11.9, 0.09, 4.86], [10.52, 1.87, 12.1], [6.23, 9.25, 14.24], [14.53, 1.77, 11.66], [13.24, 10.58, 8.5], [1.98, 12.24, 8.62], [9.48, 0.28, 6.16], [0.37, 5.53, 2.59], [1.34, 6.61, 12.4], [7.78, 8.02, 1.13], [11.55, 14.65, 13.21], [10.87, 6.04, 1.52], [7.54, 8.95, 9.58], [8.9, 1.16, 9.93], [9.68, 6.59, 4.39], [14.74, 4.65, 13.4], [6.75, 3.89, 11.76], [9.05, 6.44, 7.23], [1.09, 13.56, 6.39], [14.51, 5.01, 7.0], [1.09, 4.73, 9.25], [8.35, 5.45, 0.15], [2.61, 0.83, 9.4], [11.73, 5.08, 10.26], [13.21, 13.78, 1.71]]}}, "density": {"method": "The volume that VASP's r²SCAN+rVV10 gave after the learned potential's quench.", "known_error": "It was about 4% under the measured density in 32 chalcogenide glasses and films.", "g_per_cm3": 4.5}, "thermal_conductivity": {"method": "Calculated by the harmonic theory of Allen and Feldman, in r²SCAN+rVV10 without spin, by our plane-wave PAW DFT code. That relaxed the cell's atoms again at its volume, to 0.003 eV/Å, and found its force constants by perturbation theory, at 300 eV and Γ. They were interpolated to 4×4×4 wavevectors, with the long-ranged forces of the Born charges. A mode's diffusivity sums its couplings to the others by the heat flux, and we gave that sum's delta function a Gaussian's standard deviation of 0.35 meV, which is four spacings of the lower half of the modes. The modes have Bose–Einstein statistics, and the structure is frozen at every temperature. Anharmonicity, the long free paths of sound waves, any electrons' heat and a film's interfaces are left out.", "known_error": "It usually reads low, and it failed its check on changes. For about 35 chalcogenide glasses and films at room temperature, it gave a median of about 0.75 of the measured value, and 0.6 to 1.15 for eight in ten. Most bulk selenides read about 0.7, as did Ge₂Sb₂Te₅, the best-measured film, while one laboratory's films and two Te-rich glasses mostly read high. It followed the changes among bulk Ge–Ga–Se glasses, but among like tellurides it did worse than assuming none. Other temperatures are unchecked, and many such glasses soften or crystallise below 600 K.", "at_300_k_w_per_m_k": 0.111, "along_x_y_and_z_at_300_k_w_per_m_k": [0.12, 0.111, 0.103], "by_temperature_w_per_m_k": {"100 K": 0.101, "150 K": 0.106, "200 K": 0.109, "250 K": 0.11, "300 K": 0.111, "400 K": 0.112, "500 K": 0.113, "600 K": 0.113}}, "dielectric_response": {"method": "Perturbation theory in r²SCAN+rVV10 by our DFT code, on one shifted k-point, with the ions' part from the harmonic modes at Γ. One soft mode can dominate that part in a cell.", "known_error": "These weren't checked against measurements, and defect levels in a quenched cell's gap can inflate them. In 99 chalcogenide cells the electronic constant was a median 6% above that of a method in VASP, and the static one 9%. In this cell, the program warned that the k-points may be too few for this response.", "electronic_dielectric_constant": 8.33, "static_dielectric_constant": 13.0, "mean_born_charges_e": {"Se": -1.4, "Si": 2.21, "Te": -0.28}}, "run_times": ["r²SCAN+rVV10 relaxation, perturbation theory with a field and Allen–Feldman sums in our DFT code (100 atoms): 978 s on 16 vCPUs (AMD EPYC)."]}